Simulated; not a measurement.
{"formula": "Rb2K3LiI6", "space_group": "C2/m", "property": "Bader charges", "method": {"name": "r²SCAN+rVV10, with Bader's analysis of the density", "program": "our DFT code", "known_error": "In our tests on over 100 crystals, our DFT code's and VASP's mean charges of an element differed by 0.01 e in the median, and by about 0.3 e at most, in perchlorates, where our DFT code's match a calculation with all the electrons."}, "notes": ["A Bader charge is not an oxidation state: in a salt it's usually smaller, and in an alloy it also counts how the atoms share the space.", "Our own script averages the atoms' charges, and gives any maximum of the density on a bond between two like atoms of a non-metal or metalloid to those atoms.", "The values leave out spin–orbit coupling.", "The remaining notes are on the crystal's structure and ground state.", "The gap of a halide in r²SCAN+rVV10 is typically 25 to 35% too narrow, by our tests.", "With spin–orbit coupling a gap in r²SCAN+rVV10 is usually too narrow, so it needn't be nearer the real one than the gap without."], "values": {"mean_charges_e": {"Rb": 0.81, "K": 0.83, "Li": 0.93, "I": -0.84}, "mean_basin_volumes_Å3": {"Rb": 29.3, "K": 23.3, "Li": 5.1, "I": 61.9}}, "structure": {"cell": {"a": 8.588, "b": 14.834, "c": 8.453, "beta": 109.81}, "sites": [["Rb", "4g", 0, 0.1648, 0], ["K", "2c", 0, 0, 0.5], ["K", "4h", 0, 0.3257, 0.5], ["Li", "2b", 0, 0.5, 0], ["I", "4i", 0.284, 0, 0.2408], ["I", "8j", 0.2337, 0.347, 0.2437]], "relaxed_in": "r²SCAN+rVV10", "starting_structure": "a calculated one from the Alexandria database"}, "ground_state": {"method": "r²SCAN+rVV10", "program": "our DFT code", "energy_above_hull_meV_per_atom": 42, "magnetic_order": "none"}, "run_times": {"this_property": ["Our DFT code, r²SCAN+rVV10 single point with Bader charges (12 atoms, 100 k-points): 23 s on 16 vCPUs (Intel Xeon)."]}}